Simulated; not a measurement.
{"formula": "Rb2PtSe2", "space_group": "Immm", "property": "band gap", "method": {"name": "HSE06, without phonons or spin–orbit coupling, but for the values that name the coupling", "program": "dft", "known_error": "In our tests on nine compounds of Pd, Pt or Ir without moments, none an oxide, fluoride or chloride, HSE06 missed the measured gap by 0.3 eV on average, either way."}, "notes": ["HSE06's band edges were sought on its k-mesh, at points where the ground state's bands lie at or near their edges, and where its own levels pointed to a narrower gap. So a place that symmetry doesn't fix is usually taken from those bands, and is only rough.", "The change that spin–orbit coupling makes to the gap is from HSE06 made self-consistent with it.", "Coordinates of k are in the reciprocal axes of the conventional cell."], "caution": "The crystal's structure or ground state is in some doubt; see the notes after the results.", "structure": {"cell": {"a": 3.78, "b": 7.55, "c": 10.059}, "sites": [["Rb", "4i", 0, 0, 0.3031], ["Pt", "2b", 0, 0.5, 0.5], ["Se", "4g", 0, 0.215, 0]], "relaxed_in": "r²SCAN+rVV10", "starting_structure": "a calculated one from the Materials Project"}, "values": {"band_gap_eV": 2.06, "gap_type": "indirect", "valence_top_at": "Γ", "conduction_bottom_at": "near k = (0.27, 0.51, 0.08)", "least_direct_gap_eV": 2.69, "least_direct_gap_at": "near k = (0.22, 0.46, 0.06)", "band_gap_with_spin_orbit_eV": 2.06, "least_direct_gap_with_spin_orbit_eV": 2.59}, "ground_state": {"method": "r²SCAN+rVV10", "program": "dft", "energy_above_hull_meV_per_atom": 0, "band_gap_eV": 1.26, "band_gap_with_spin_orbit_eV": 1.24, "magnetic_order": "none"}, "notes_on_the_results": {"notes": ["The remaining notes are on the crystal's structure and ground state.", "Learned potentials relaxed some other structures of this formula and put them higher, and DFT didn't calculate them, so one may still be lower."]}, "run_times": {"this_property": ["HSE06 single point with band energies, 2 runs (5 atoms): 14 s (45 k-points, bands at 2 k-points) and 20 s (135 k-points, bands at 9 k-points) on 16 vCPUs (AMD EPYC).", "HSE06+SOC single point with band energies (5 atoms, 45 k-points, bands at 2 k-points): 51 s on 16 vCPUs (AMD EPYC).", "Together these used 23 vCPU-minutes."]}}